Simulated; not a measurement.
{"formula": "Na3LiCuTeO6", "space_group": "C2", "property": "refractive index and optical absorption", "method": {"name": "r²SCAN by independent particles, moved to HSE06's gap, without excitons, local fields, phonons or spin–orbit coupling", "program": "dft", "known_error": "We have no test on magnets, and in our tests on 54 other crystals with direct gaps over 1.2 eV, it missed the refractive index measured below the gap by 3% on average."}, "notes": ["The onsets share the error of HSE06's gap. In our tests on nine magnetic oxides of copper, HSE06's gap was always wider than the measured one, by 1.4 eV on average.", "Coordinates of k are in the reciprocal axes of the conventional cell.", "The remaining notes are on the crystal's structure and ground state.", "r²SCAN can choose the wrong magnetic order, or give one to a crystal that really has none."], "caution": "Some of these results are doubtful; see the notes after them.", "values": {"refractive_index_at_long_wavelengths": 1.74, "electronic_permittivity": 3.01, "refractive_index_at_589_nm": 1.76, "refractive_index_at_589_nm_by_polarisation": {"along c": 1.7, "perpendicular to the bc plane": 1.76, "along b": 1.82}, "birefringence_at_long_wavelengths": 0.107, "birefringence_at_589_nm": 0.121, "abbe_number": 42, "onset_of_direct_absorption_at_1_per_μm_eV": 3.92, "onset_above_band_gap_eV": 0.09, "onset_of_direct_absorption_at_10_per_μm_eV": 5.63, "direct_absorption_at_589_nm_per_μm": 0, "efficiency_of_an_ideal_solar_cell_0.5_μm_thick_by_direct_absorption_percent": 0.1}, "structure": {"cell": {"a": 5.549, "b": 8.921, "c": 5.718, "beta": 111.96}, "sites": [["Na", "2a", 0, 0, 0], ["Na", "2a", 0, 0.3208, 0], ["Na", "2a", 0, 0.6708, 0], ["Li", "2b", 0, 0.1595, 0.5], ["Cu", "2b", 0, 0.8283, 0.5], ["Te", "2b", 0, 0.4907, 0.5], ["O", "4c", 0.2031, 0.6551, 0.7095], ["O", "4c", 0.2097, 0.3425, 0.7253], ["O", "4c", 0.2413, 0.4896, 0.3191]], "relaxed_in": "r²SCAN", "starting_structure": "a calculated one from the Open Quantum Materials Database"}, "ground_state": {"method": "r²SCAN", "program": "dft", "energy_above_hull_meV_per_atom": 16, "magnetic_order": "ferromagnetic", "kind_of_order_is_decided_in_this_method": false}, "notes_on_the_results": {"notes": ["Every transition is moved up by 2.61 eV, which makes the least direct gap 3.92 eV, as in HSE06. The band gap in HSE06 is 3.83 eV, and without phonons nothing is absorbed between the two.", "The transition across r²SCAN's least direct gap, at a point near k = (0, 0.67, 0.5), is weak: its Kane energy 2|p|²/m is 0.02 eV, as a mean over polarisations. No transition at that point up to 3.0 eV higher has a mean Kane energy of 1 eV.", "Some polarisation reaches 1 per μm at 3.92 eV, but from 4.21 to 4.83 eV none does, and only at 5.09 eV do they all. The first polarisation lies along a and the last at 6° from c, 60° apart. In between, the strongest absorption falls back to 0.00 per μm, at 4.38 eV.", "Up to 11 eV, the mean ε₂, smoothed by 0.1 eV, has peaks of 0.56 at 5.0 eV, 1.2 at 5.8 eV and 1.6 at 7.0 eV.", "The shift exceeds the gap that it corrects, so the strength of the absorption near the edge is uncertain. Where that absorption is strong, the index is uncertain too, even at long wavelengths. In a magnet one shift for all transitions is crude, and those within an ion's own shell, which colour many such crystals, are missing. If p, d or f levels of Te form a band edge, spin–orbit coupling mixes them, which can brighten a weak or forbidden transition, though not one that parity forbids, and can shrink the spread between polarisations.", "A weaker band lies below the main absorption, and the onset at 1 per μm may be either's.", "The remaining notes are on the crystal's structure and ground state.", "The magnetic order is undecided, since the lowest states are too close to rank with confidence.", "The gap depends on the order: in r²SCAN and on the same k-points, another state, with opposed spins and no net moment, has a gap that is 0.06 eV wider.", "Without a U, the gap in r²SCAN of a compound with moments on an open d shell can be several times too narrow."]}, "run_times": {"this_property": ["HSE06 single point with band energies (12 atoms, 63 k-points, bands at 7 k-points, spin-polarised): 69 s on 16 vCPUs (Intel Xeon).", "r²SCAN single point with independent-particle optics (12 atoms, 294 k-points, 83 bands, k·p interpolation between the k-points, spin-polarised): 76 s on 16 vCPUs (Intel Xeon).", "r²SCAN single point with independent-particle optics (12 atoms, 294 k-points, 1 k-point for the optics, 16 empty bands, spin-polarised): 37 s on 16 vCPUs (Intel Xeon).", "Together these used 49 vCPU-minutes."]}}